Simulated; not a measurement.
{"material": "amorphous Ge₂₃Si₁₃Te₄₂.₂Se₂₁.₈", "family": "chalcogenide glasses", "design": {"Ge": 23, "As": 0, "Sb": 0, "Si": 13, "Ga": 0, "chalcogens": {"Te": 66, "Se": 34}}, "nominal_atomic_percent": {"Ge": 23, "Si": 13, "Te": 42.24, "Se": 21.76}, "method": "A learned potential (a NEP fitted to r²SCAN-D3) cooled 16 melts of about 400 atoms from 1400 K at 0.5 K/ps in LAMMPS. The melts were cooled under 0.1 GPa, which was then released. The densities and neighbours are the potential's, at 300 K, over the 16 that stayed amorphous. The mean coordination counts an atom's neighbours, which lie within 1.18 times the sum of the covalent radii. The neighbours are counted in the same way. The rest are means over small cells, which the potential quenched faster. r²SCAN-D3 in the DFT code relaxed the atoms without spin, in a cell whose volume the potential had set, and HSE06 was run on the result. A gap lies between a cell's highest filled and lowest empty levels at Γ. The gap without tail states leaves about four orbitals per hundred atoms out of each band. The formation energy is from the elements' crystals, with no correction. The quench is many orders of magnitude faster than any real melt's, and the glass has no hydrogen or pores, so a deposited film may be denser or lighter. This composition may crystallise or unmix when it is really melted. In tests r²SCAN-D3 lowered the potential's resting cells by 20 to 75 meV/atom, so the potential's structures are approximate.", "check_against_measurements": {"summary": "This method's density was compared with 44 bulk chalcogenide glasses. It was 5% low on average and 12% low at worst, and a change between any two was off by 4.4% (root mean square). Between like glasses of one series it did no better than keeping the volume of an atom constant. The error follows the composition, for a reason that is unchecked. Ge–As–Se glasses with at most 25% Ge and at least 60% Se were 6 to 10% too light and GeS₂ 12%, while selenides with 33 to 40% Ge were within 2%, glasses with Ga within about 3%, and tellurides 0 to 5% too light. The number density is the same quantity over the known mean mass, so it has the same errors. No deposited film was compared, and nor was any gap, formation energy or coordination number.", "properties": {"density": {"bar": "met", "least_change_taken_as_resolved": "13%"}, "number density": {"bar": "met", "least_change_taken_as_resolved": "13%"}}}, "density_g_per_cm3": {"mean": 4.52, "standard_error": 0.012}, "atoms_per_nm3": {"mean": 29.772, "standard_error": 0.077}, "mean_coordination": {"mean": 2.744, "standard_error": 0.004}, "formation_energy_ev_per_atom": {"mean": -0.074, "standard_error": 0.003}, "r2scan_gap_ev": {"mean": 0.623, "standard_error": 0.057}, "r2scan_gap_without_tail_states_ev": {"mean": 1.212, "standard_error": 0.057}, "hse06_gap_ev": {"mean": 0.954, "standard_error": 0.069}, "hse06_gap_without_tail_states_ev": {"mean": 1.608, "standard_error": 0.062}, "each_glass_density_g_per_cm3": [4.576, 4.504, 4.575, 4.489, 4.495, 4.578, 4.485, 4.5, 4.587, 4.431, 4.493, 4.533, 4.553, 4.539, 4.537, 4.453], "neighbours": {"Ge": {"Ge": {"number": 0.417, "distance_angstrom": 2.554}, "Si": {"number": 0.031, "distance_angstrom": 2.445}, "Se": {"number": 0.693, "distance_angstrom": 2.454}, "Te": {"number": 2.571, "distance_angstrom": 2.693}}, "Si": {"Ge": {"number": 0.054, "distance_angstrom": 2.445}, "Si": {"number": 0.12, "distance_angstrom": 2.341}, "Se": {"number": 2.145, "distance_angstrom": 2.297}, "Te": {"number": 1.68, "distance_angstrom": 2.535}}, "Se": {"Ge": {"number": 0.733, "distance_angstrom": 2.454}, "Si": {"number": 1.282, "distance_angstrom": 2.297}, "Te": {"number": 0.017, "distance_angstrom": 2.602}}, "Te": {"Ge": {"number": 1.4, "distance_angstrom": 2.693}, "Si": {"number": 0.517, "distance_angstrom": 2.535}, "Se": {"number": 0.009, "distance_angstrom": 2.602}, "Te": {"number": 0.272, "distance_angstrom": 2.84}}}, "small_cells": {"asked": 6, "relaxed": 6, "with_hse06": 6, "whose_relaxation_ended_early": 0, "with_crystalline_order": 0}, "run_times": ["a learned potential's quench at 0.5 K/ps in LAMMPS, 4 melts to a run, 4 runs (400 atoms): 7,112 to 7,381 s each on 4 vCPUs (AMD EPYC).", "a learned potential's quench of 6 small cells in LAMMPS (78 atoms): 236 s on 4 vCPUs (AMD EPYC).", "r²SCAN-D3 relaxation, 6 runs (78 to 79 atoms): 113 to 259 s each on 16 vCPUs (AMD EPYC, Intel Xeon).", "r²SCAN-D3 single point, 6 runs (78 to 79 atoms): 10 to 17 s each on 16 vCPUs (AMD EPYC, Intel Xeon).", "HSE06 single point, 6 runs (78 to 79 atoms): 30 to 50 s each on 16 vCPUs (AMD EPYC)."]}